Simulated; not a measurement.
{"formula": "Na3LiTcO5", "space_group": "P-1", "property": "refractive index and optical absorption", "method": {"name": "r²SCAN by independent particles, moved to HSE06's gap, without excitons, local fields, phonons or spin–orbit coupling", "program": "dft", "known_error": "We have no test on magnets, and in our tests on 54 other crystals with direct gaps over 1.2 eV, it missed the refractive index measured below the gap by 3% on average."}, "notes": ["The onsets share the error of HSE06's gap. In our one test on a magnet of a 4d or 5d metal HSE06's gap was about 2 eV wider than the measured one, and in 44 magnetic insulators of 3d metals it missed by 0.7 eV on average.", "The remaining notes are on the crystal's structure and ground state.", "r²SCAN can choose the wrong magnetic order, or give one to a crystal that really has none."], "caution": "Some of these results are doubtful; see the notes after them.", "values": {"refractive_index_at_long_wavelengths": 2.16, "electronic_permittivity": 4.69, "refractive_index_at_589_nm": 2.09, "refractive_index_at_589_nm_by_polarisation": {"at 13° from a": 1.13, "at 35° from b": 2.41, "at 33° from c": 2.71}, "birefringence_at_long_wavelengths": 0.154, "birefringence_at_589_nm": 1.589, "abbe_number": null, "onset_of_direct_absorption_at_1_per_μm_eV": 1.89, "onset_above_band_gap_eV": 0.03, "onset_of_direct_absorption_at_10_per_μm_eV": 1.92, "direct_absorption_at_589_nm_per_μm": 16, "efficiency_of_an_ideal_solar_cell_0.5_μm_thick_by_direct_absorption_percent": 20.6}, "structure": {"cell": {"a": 5.608, "b": 5.982, "c": 7.349, "alpha": 77.5, "beta": 72.3, "gamma": 72.71}, "sites": [["Na", "2i", 0.0199, 0.2477, 0.4986], ["Na", "2i", 0.1781, 0.0534, 0.106], ["Na", "2i", 0.2029, 0.5487, 0.1099], ["Li", "2i", 0.3926, 0.8542, 0.6661], ["Tc", "2i", 0.4006, 0.3407, 0.7047], ["O", "2i", 0.1537, 0.1544, 0.7813], ["O", "2i", 0.1517, 0.6152, 0.7658], ["O", "2i", 0.3457, 0.9091, 0.4007], ["O", "2i", 0.3474, 0.4475, 0.4139], ["O", "2i", 0.4808, 0.2679, 0.9388]], "relaxed_in": "r²SCAN", "starting_structure": "a guess, made by putting other elements into another crystal's structure, and relaxing or resizing it with learned potentials"}, "ground_state": {"method": "r²SCAN", "program": "dft", "energy_above_hull_meV_per_atom": 1, "magnetic_order": "antiferromagnetic"}, "notes_on_the_results": {"notes": ["Every transition is moved up by 1.39 eV, which makes the least direct gap 1.89 eV, as in HSE06. The band gap in HSE06 is 1.86 eV, and without phonons nothing is absorbed between the two.", "The transition across r²SCAN's least direct gap is weak: its Kane energy 2|p|²/m is 0.02 eV, as a mean over polarisations. No transition at that point up to 3.0 eV higher has a mean Kane energy of 1 eV. But absorption is strong just above that gap, so the transition across the least direct gap doesn't describe the edge.", "The polarisations' onsets lie close together: their spread, from where one reaches 1 per μm to where all do, is 0.02 eV.", "Up to 9 eV, the mean ε₂, smoothed by 0.1 eV, has 5 peaks, of which the lowest in energy and the most prominent are 3.1 at 2.0 eV, 6.6 at 4.7 eV, 2.2 at 7.3 eV and 5.7 at 8.1 eV.", "Light of 589 nm lies above the direct gap, so the index there is the real part of a complex one, which we haven't tested and which can change fast with the wavelength. The mean index doesn't rise from 656 nm to 486, where it is 2.95 and 1.94, so it has no Abbe number.", "The mean indices, the absorption, its onsets and the efficiency are from n and k averaged over the three principal polarisations, whose permittivities are the eigenvalues of the complex tensor. The electronic permittivity is the mean of those eigenvalues in the static limit, and so needn't be the mean index squared. At 589 nm the three polarisations have indices of 1.13, 2.56 and 2.58, and coefficients 4πk/λ of 30, 5.8 and 13 per μm. The principal polarisations aren't all linear here, so their indices differ from those of linear ones, which give the birefringence. Where the polarisations differ much, a real film or powder can be far from their mean, depending on its grains' size and orientation. Strong transitions at lower photon energies push at least one polarisation's ε₁ near or below zero there. Local fields and those transitions' lifetimes would move and weaken that resonance, so the values at this wavelength are only rough.", "Sunlight (AM1.5G) offers 17.9 mA/cm² above the band gap of 1.86 eV, of which a film 500 nm thick on a mirror, with no reflection at its front, absorbs 14.4. With only the radiative loss of a perfect absorber with that gap, a film's efficiency would be 20.6%. That is as uncertain as the absorption near the edge.", "The shift exceeds the gap that it corrects, so the strength of the absorption near the edge is uncertain. Where that absorption is strong, the index is uncertain too, even at long wavelengths. In a magnet one shift for all transitions is crude, and those within an ion's own shell, which colour many such crystals, are missing.", "HSE06 can hold up moments and open a false gap in a compound of a 4d or 5d metal that is really a metal, as many ruthenates and molybdates are.", "The remaining notes are on the crystal's structure and ground state.", "Against the structure on which the magnetic orders were first compared, the lowest one's relaxation shifts atoms by up to 0.09 Å.", "Without a U, the gap in r²SCAN of a compound with moments on an open d shell can be several times too narrow."]}, "run_times": {"this_property": ["HSE06 single point with band energies (40 atoms, 18 k-points, bands at 8 k-points, spin-polarised): 1.9 min on 16 vCPUs (Intel Xeon).", "r²SCAN single point with independent-particle optics (40 atoms, 112 k-points, 274 bands, k·p interpolation between the k-points, spin-polarised): 3.8 min on 16 vCPUs (Intel Xeon).", "r²SCAN single point with independent-particle optics (40 atoms, 112 k-points, 1 k-point for the optics, 69 empty bands, spin-polarised): 4.3 min on 16 vCPUs (Intel Xeon).", "Together these used 2.7 vCPU-hours."]}}